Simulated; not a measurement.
{"series": "Loss of X from Ge(OiPr)X3 as a radical, in the gas", "what_changes": "the ligand X", "about": "These values are gathered from the members' own records, and the series may have further members that aren't given here. A pair of members is compared in the methods that have both. The methods disagree on it if two put it in opposite orders, each by more than any stated margin, and it's otherwise too close to tell if one is within that margin. Signs are counted likewise. A percentage is null where the mean size is within the margin. Agreement between methods doesn't show that they're right.", "quantities": [{"quantity": "the reaction's enthalpy at 298 K, in kJ/mol", "methods_and_checks": ["Single points, in Gaussian bases, on PBE0-D3(BJ) structures, with shared vibrational and spin–orbit terms. CCSD(T) is in a triple-zeta basis, with MP2's correction to quadruple zeta. A member may never have been made. The check that follows covers only the members that are marked as within it. On 36 measured main-group bond enthalpies (nearly all to H, halogens or alkyls, and none of them to Ga or In), ωB97M-V is off by a mean of 10 kJ/mol (3.1%), and passes the marks that were set beforehand."], "members": [{"member": "GeH3(OiPr) (X = H)", "note": "It's within the check.", "ωB97M-V": 341.1, "PBE0-D3(BJ)": 330.1, "r²SCAN-D4": 330.0, "ωB97M(2)": 346.5, "CCSD(T)": 349.6}, {"member": "GeMe3(OiPr) (X = Me)", "note": "It's within the check.", "ωB97M-V": 333.7, "PBE0-D3(BJ)": 324.2, "r²SCAN-D4": 305.4, "ωB97M(2)": 340.2, "CCSD(T)": 337.8}, {"member": "GeCl3(OiPr) (X = Cl)", "note": "It's within the check.", "ωB97M-V": 377.2, "PBE0-D3(BJ)": 371.2, "r²SCAN-D4": 367.2, "ωB97M(2)": 383.3, "CCSD(T)": 381.2}, {"member": "Ge(NMe2)3(OiPr) (X = NMe2, dimethylamido)", "ωB97M-V": 311.1, "PBE0-D3(BJ)": 291.4, "r²SCAN-D4": 266.5, "ωB97M(2)": 319.9, "CCSD(T)": 323.5}], "agreement": {"margin": 4.0, "all methods": {"on_each_member's_sign": {"agree": 4, "disagree": 0}, "on_each_pair's_order": {"agree": 6, "disagree": 0}}, "PBE0-D3(BJ) against ωB97M-V": {"on_each_member's_sign": {"agree": 4, "disagree": 0}, "on_each_pair's_order": {"agree": 6, "disagree": 0}, "mean_difference": -11.6, "mean_absolute_difference_as_percent_of_the_mean_size": 3.4, "mean_absolute_difference_in_changes_between_members_as_percent_of_their_mean_size": 20.7}, "r²SCAN-D4 against ωB97M-V": {"on_each_member's_sign": {"agree": 4, "disagree": 0}, "on_each_pair's_order": {"agree": 6, "disagree": 0}, "mean_difference": -23.5, "mean_absolute_difference_as_percent_of_the_mean_size": 6.9, "mean_absolute_difference_in_changes_between_members_as_percent_of_their_mean_size": 58.8}, "ωB97M(2) against ωB97M-V": {"on_each_member's_sign": {"agree": 4, "disagree": 0}, "on_each_pair's_order": {"agree": 6, "disagree": 0}, "mean_difference": 6.7, "mean_absolute_difference_as_percent_of_the_mean_size": 2.0, "mean_absolute_difference_in_changes_between_members_as_percent_of_their_mean_size": 5.2}, "CCSD(T) against ωB97M-V": {"on_each_member's_sign": {"agree": 4, "disagree": 0}, "on_each_pair's_order": {"agree": 6, "disagree": 0}, "mean_difference": 7.25, "mean_absolute_difference_as_percent_of_the_mean_size": 2.1, "mean_absolute_difference_in_changes_between_members_as_percent_of_their_mean_size": 14.4}}}, {"quantity": "the length of the bond that breaks, in Å", "methods_and_checks": ["Relaxed in PBE0-D3(BJ), in the DFT code. On 33 measured gas-phase bond lengths, PBE0-D3(BJ) is off by a mean of 0.009 Å (0.5%), and passes the marks that were set beforehand."], "members": [{"member": "GeH3(OiPr) (X = H)", "PBE0-D3(BJ)": 1.533}, {"member": "GeMe3(OiPr) (X = Me)", "PBE0-D3(BJ)": 1.947}, {"member": "GeCl3(OiPr) (X = Cl)", "PBE0-D3(BJ)": 2.126}, {"member": "Ge(NMe2)3(OiPr) (X = NMe2, dimethylamido)", "PBE0-D3(BJ)": 1.827}]}]}